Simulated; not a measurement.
{"formula": "Cr2O5", "space_group": "P-1", "property": "band gap", "method": {"name": "HSE06, without phonons or spin–orbit coupling", "program": "dft", "known_error": "In our tests on 44 magnetic insulators of 3d metals, HSE06 missed the measured gap, mostly an edge of absorption, by 0.7 eV on average, and was usually too wide."}, "notes": ["Whether the gap is direct is judged in the zone of the magnetic cell, which is twice as large as the crystal's primitive cell and folds its bands.", "The remaining notes are on the crystal's structure and ground state.", "r²SCAN+U+rVV10 can choose the wrong magnetic order, or give one to a crystal that really has none."], "caution": "The crystal's structure or ground state is in some doubt; see the notes after the results.", "structure": {"cell": {"a": 4.702, "b": 6.168, "c": 6.477, "alpha": 77.2, "beta": 88.82, "gamma": 87.67}, "sites": [["Cr", "2i", 0.3702, 0.1917, 0.3385], ["Cr", "2i", 0.3898, 0.7302, 0.1803], ["O", "2i", 0.058, 0.7409, 0.1756], ["O", "2i", 0.0424, 0.2064, 0.3601], ["O", "2i", 0.4914, 0.885, 0.3773], ["O", "2i", 0.5007, 0.4634, 0.3084], ["O", "2i", 0.4378, 0.206, 0.0571]], "relaxed_in": "r²SCAN+U+rVV10 (U = 1 eV on Cr)", "starting_structure": "a guess, made by putting other elements into another crystal's structure, and relaxing or resizing it with learned potentials"}, "values": {"band_gap_eV": 2.4, "gap_type": "direct", "least_direct_gap_eV": 2.4, "sizes_of_the_largest_moments_within_atomic_spheres_μB": {"Cr": 0.79, "O": 0.16}}, "ground_state": {"method": "r²SCAN+U+rVV10", "program": "dft", "energy_above_hull_meV_per_atom": 169, "band_gap_eV": 0.94, "magnetic_order": "antiferromagnetic"}, "notes_on_the_results": {"notes": ["The remaining notes are on the crystal's structure and ground state.", "The crystal's relaxation moved far from the starting structure.", "Another structure of this formula, one from the Materials Project in space group Pmmn, lies 58 meV per atom below the crystal."]}, "run_times": {"this_property": ["HSE06 single point with band energies (28 atoms, 24 k-points, bands at 5 k-points, spin-polarised): 1.8 min on 16 vCPUs (Intel Xeon)."]}}